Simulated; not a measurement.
{"formula": "Ag2InGaTe4", "space_group": "I-4", "property": "point defect", "of": {"defect": "interstitial H"}, "method": {"name": "HSE06 supercell at one k-point, with the atoms held where r²SCAN+rVV10 left them after a search in PBEsol, and corrected for its size", "program": "VASP 6.6.1, with our DFT code for the band gap and the permittivities, and pydefect 0.10.1 for the correction", "known_error": "Hydrogen's levels were 0.09 eV from measured ones on average in eight semiconductors."}, "notes": ["Charges from +1 to −1 were calculated, in a supercell of 48 atoms whose images lie 11.9 Å apart. There, at one mean-value k-point, away from Γ, VASP relaxed eleven defect structures with PBEsol, and then, with r²SCAN+rVV10, the best at each charge that the defect held. A relaxation stops, often at its first step in the second functional, once it is predicted to gain under 4 meV more in the first or 8 meV in the second, and that gain is counted. One that runs out of steps may have up to 50 meV left. The size correction (after Kumagai and Oba) uses a static permittivity of 11.9 to 12.5 by axis.", "Only its likeliest places were calculated, so a lower one may have been missed. Only the nearest neighbours are listed, so longer bonds may be left out.", "The remaining notes are on the crystal's structure and ground state.", "r²SCAN+rVV10 puts Cu's and Ag's filled d levels too high, so such a compound's gap is typically 0.6 to 1.1 eV too narrow, and can close.", "With spin–orbit coupling a gap in r²SCAN+rVV10 is usually too narrow, so it needn't be nearer the real one than the gap without."], "values": {"host_band_gap_eV": 1.13, "stable_charges": [1, -1], "transition_levels": [{"charges": "+1/-1", "above_valence_band_eV": 0.76, "below_conduction_band_eV": 0.37}]}, "structure": {"cell": {"a": 6.398, "c": 12.418}, "sites": [["Ag", "2a", 0, 0, 0], ["Ag", "2c", 0, 0.5, 0.25], ["In", "2b", 0, 0, 0.5], ["Ga", "2d", 0, 0.5, 0.75], ["Te", "8g", 0.2373, 0.2573, 0.8697]], "relaxed_in": "r²SCAN+rVV10", "starting_structure": "a calculated one from the Materials Project"}, "ground_state": {"method": "r²SCAN+rVV10", "program": "our DFT code", "energy_above_hull_meV_per_atom": 2, "magnetic_order": "none"}, "notes_on_the_results": {"notes": ["VASP then ran HSE06 on two of the defect's structures and on the perfect cell, with the atoms held. Those are the states that were stable in r²SCAN or might become so, and the hybrid hasn't tested any other charge. The valence-band top is the perfect cell's highest level, moved by r²SCAN's step from its k-point to the true top, and the gap of 1.1 eV is HSE06's by our DFT code. These values leave out spin–orbit coupling, which narrows the ground state's gap by 0.19 eV.", "As the Fermi level rises through the gap, the defect's charge goes from +1 to −1. (+1/−1) lies 0.76 eV above the valence-band top and 0.37 eV below the conduction-band bottom. It takes more than one electron at once (negative U), and there the charge 0 lies 0.36 eV higher by a hydrogen-like estimate.", "Counting from the valence-band top, the study from r²SCAN+rVV10's energies, in the same gap, has (+1/−1) at 0.65 eV.", "At a charge of +1, it has 1 Te at 1.74 Å and 1 Ag at 1.96 Å. At a charge of −1, it has 1 Ga at 1.58 Å, and one Ga atom has moved 1.3 Å towards it."]}, "run_times": {"this_property": ["Our DFT code, r²SCAN single point, 2 runs (8 atoms): 10 s (36 k-points) and 18 s (144 k-points) on 4 vCPUs (AMD EPYC).", "Our DFT code, r²SCAN single point with band energies, 3 runs (8 atoms): from 9 s (75 k-points, bands at 4 k-points) to 27 s (5×5×5 k-mesh, bands at 80 k-points) on 4 vCPUs (AMD EPYC), summing to 49 s.", "Our DFT code, HSE06 single point, 2 runs (8 atoms, 75 k-points): 35 to 38 s each on 16 vCPUs (AMD EPYC).", "Our DFT code, r²SCAN DFPT Γ-point phonons, permittivity and Born charges with their ground state (8 atoms, 144 k-points, further k-points of its own for the field's response): 1.9 min on 16 vCPUs (AMD EPYC).", "pydefect, finite-size charge corrections, 18 runs: 2 to 4 s each on 4 vCPUs (AMD EPYC), summing to 50 s.", "Its runs, timed or not, include those on the perfect crystal, and the semilocal search for the defect's structures."]}}